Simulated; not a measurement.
{"step": "O2* → 2 O*", "face": "Al₃Ta(110)", "about": "Part of a network of reactions for the thermal atomic layer deposition of Al3Ta on itself. The slab was cut from the crystal at rev-vdW-DF2's lattice (a = 3.846, c = 8.550 Å), and is 8.1 Å thick, with its lowest 57% of atoms held and Al outermost. In rev-vdW-DF2 it had the lowest surface energy of 23 endings of 9 low-index faces that aren't polar, each in its smallest cell, at chemical potentials midway between those of the film's equilibria with its two neighbouring solids. In rev-vdW-DF2's tests of this slab with Cl, CO and an adatom, a finer k-mesh than the energies' moved an energy of adsorption by up to 0.01 eV (0.7%), a wider cell (where the site was the same) by 0.01 eV (0.6%), and more held layers by 0.04 eV (2.3%), where the percentages are of those energies' mean size.", "method": "Plane-wave PAW DFT in our DFT code. rev-vdW-DF2 made the structures and vibrations, from starts that learned potentials proposed, and r²SCAN+rVV10, optB88-vdW and RPBE are single points on those structures. optB88-vdW is close kin to rev-vdW-DF2, so their agreement shows little, and RPBE has no dispersion, so it binds large fragments too weakly. A star marks what is adsorbed. Each fragment is alone in its cell on a clean face, where a film that grows is crowded and rough. Energies are electronic, with no zero-point energy unless they say so. The slab is Al66Ta18, with its lowest 48 atoms held, in a cell of 1.40 nm² by 22.5 Å, with a dipole correction. Its k-mesh is 2×2 shifted for structures and 3×3 for energies, which are extrapolated from a Gaussian smearing of 0.2 eV. Each energy had a search for lower electronic states. rev-vdW-DF2's also tested for a magnet, and the other methods have spin only where it found one. Wavenumbers are with the slab held still, so by the reduced mass the stretch of a bond to one of its atoms is too low, by up to about half where that atom is much the lighter. Reactants and products are each at their lowest found, and apart, from runs that aren't among those timed here. For a metal complex that any cycle doses, a whole silane, H2, O2, O3 and N2O, that is only among the forms in which it lands from the gas. Free molecules and solids were relaxed in rev-vdW-DF2 too, in cells and meshes of their own, and each method has one cutoff for them and the slab. Atoms count as bonded within 1.22 times the sum of their covalent radii plus 0.1 Å, and hollows of different stacking aren't told apart.", "search": "The learned potential PET-MAD began 18 scans and 40 guesses with the bonds half made, and refined the lowest, which it also tried at 24 other places. Another learned potential climbed from 32 copies of the lowest tops. DFT tried 3 of the lowest paths, and a lower one may exist. Moves between sites and conformers are taken to be faster than the step. One calculator jumped between all these structures, which is the likely cause of any warning on its trajectory's energy.", "known_errors": ["Against 15 barriers of small molecules on Ru, Rh, Ir and NiAl, derived from measurements (three are those of functionals that match molecular beams, one of them RPBE), the mean absolute error was 0.41 eV (46% of the mean size) in rev-vdW-DF2, 0.50 (55%) in r²SCAN+rVV10, 0.35 (39%) in optB88-vdW and 0.16 (18%) in RPBE. On average rev-vdW-DF2 put the 7 from the gas 0.56 eV (77%) too low, the 5 splittings on the surface 0.29 eV (31%) too low and the 3 recombinations 0.28 eV (22%) too high. In rev-vdW-DF2, 29 differences between them of over 0.2 eV (0.87 on average) were 58% off, and 86% had the right sign. So rev-vdW-DF2 missed our pass mark (0.2 eV and 25%, with differences under 50% off and 85% right in sign). RPBE met it. Trends between faces are barely tested. No measured case had a halogen, a precursor or a large ligand, or was on Mo or a silicide.", "A random 162 steps were searched again on PET-MAD alone, about three times as hard and from another seed. In rev-vdW-DF2 its top was over 0.1 eV lower (about 14% of a typical barrier) in 24, and that much higher in 11. Only 10 of the lower ones were converged saddles that lead to the products, and those were at most 0.5 eV lower.", "As a test of the program alone, VASP made r²SCAN+rVV10 single points on the same structures for 1099 steps of smaller fragments without spin. Its barriers differed from our DFT code's by a mean 0.004 eV (0.6% of their mean size), and by at most 0.03."], "outcome": "On the lowest proposed path DFT found no saddle, and its start relaxed straight to the products. The top is no stationary point: DFT relaxed it with its reacting coordinates held where PET-MAD's path was highest, and with springs on any other bond within the adsorbate that was about to part.", "top_above_the_free_molecule_eV": {"rev-vdW-DF2": -2.88, "r²SCAN+rVV10": -2.71, "optB88-vdW": -3.04, "RPBE": -2.29, "range": "0.75 eV, 27% of their mean size (0.33 eV without RPBE)", "signs": "agree"}, "rates": {"about": "By transition-state theory, at kT/h over the highest in free energy of the top and the two sides, with no tunnelling, diffusion or count of equivalent paths. Where two fragments meet, a constant is per site, and is to be multiplied by both coverages. The adsorbate's atoms vibrate harmonically on a rigid slab, with imaginary modes and those under 50 cm⁻¹ raised to that, which understates the entropy of what is loosely bound.", "°C": [200, 300, 400], "backward": {"rev-vdW-DF2_zero_point_change_to_the_top_eV": -0.03, "rev-vdW-DF2_prefactor_over_the_top_at_300_°C_per_s": "2.5e+13", "log10_rate_constant_per_s": {"rev-vdW-DF2": [-40.5, -31.0, -24.4], "r²SCAN+rVV10": [-44.2, -34.1, -27.0], "optB88-vdW": [-41.6, -32.0, -25.2], "RPBE": [-36.0, -27.3, -21.2], "range": [8.2, 6.8, 5.8], "range_without_RPBE": [3.7, 3.1, 2.6]}}}, "in_rev-vdW-DF2": {"apart": {"O*": "O to 2 Al and 1 Ta"}, "along_the_path": {"top": {"eV_against_the_top_on_the_structures_mesh": 0.0, "parting_O1–O2_Å": 1.5, "bonded": "O to 2 Al; O to 1 Al"}, "after": {"eV_against_the_top_on_the_structures_mesh": -4.37, "parting_O1–O2_Å": 2.42, "bonded": "O to 3 Al; O to 2 Al and 1 Ta"}}, "at_the_top": {"bonds_to_the_slab_Å": {"O1–Al(s)": [1.8, 2.39], "O2–Al(s)": [1.78]}, "own_bonds_Å": {"O1–O2": 1.5}, "bader_charge_e": -1.67, "bader_charges_e": {"O1": -0.88, "O2": -0.79}, "work_function_eV": {"clean": 4.01, "with_it": 4.67}, "largest_move_of_a_slab_atom_Å": 0.23, "wavenumbers_cm-1": "71i 80 174 481 543 772", "structure_Å": "O1 0.00 0.00 1.48; O2 -1.27 -0.68 1.90; Al(s) -1.88 -0.77 0.23; Al(s) 0.91 -0.78 0.15"}}, "notes": ["O2* has no energy, as it relaxed to 2 O*."], "doubts": ["Some of these results are doubtful; see the notes after them."], "notes_on_the_results": {"doubts": ["On PET-MAD the molecule broke as it landed in 33 of 40 tries, so it probably also has a faster way to split than this one."]}, "run_times": ["a search for a fragment's poses with the learned potential PET-MAD (86 atoms): 501 s on 16 vCPUs (Intel Xeon).", "a search for a step's saddles with the learned potential PET-MAD (86 atoms): 1,329 s on 16 vCPUs (AMD EPYC).", "rev-vdW-DF2 search for a saddle and its ends in our DFT code, with the learned potential PET-MAD choosing the steps, 2 runs (86 atoms): 155 to 2,056 s each on 16 vCPUs (AMD EPYC).", "rev-vdW-DF2 relaxation of a slab in our DFT code (84 atoms): 35 s on 16 vCPUs (AMD EPYC).", "rev-vdW-DF2 single point on a slab in our DFT code, with a search for lower electronic states, 3 runs (84 to 86 atoms): 15 to 180 s each on 16 vCPUs (AMD EPYC).", "r²SCAN+rVV10 single point on a slab in our DFT code, with a search for lower electronic states, 2 runs (84 to 86 atoms): 89 to 143 s each on 16 vCPUs (AMD EPYC).", "optB88-vdW single point on a slab in our DFT code, with a search for lower electronic states, 2 runs (84 to 86 atoms): 43 to 145 s each on 16 vCPUs (AMD EPYC, Intel Xeon).", "RPBE single point on a slab in our DFT code, with a search for lower electronic states, 2 runs (84 to 86 atoms): 25 to 52 s each on 16 vCPUs (AMD EPYC).", "searches for saddles and their ends with a learned potential, and not DFT (86 atoms): 7 s on one shared H100.", "rev-vdW-DF2 force constants of an adsorbate by finite differences in our DFT code (86 atoms): 305 s on 16 vCPUs (Intel Xeon)."]}